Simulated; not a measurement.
{"formula": "La4RuSi", "space_group": "C2/c", "property": "relaxed structure and formation energy", "method": {"name": "r²SCAN", "program": "dft", "known_error": "On alloys and other crystals with few anions or none in our tests, it missed measured formation enthalpies by 0.05 eV per atom and volumes by 1.5% on average. Its competing phases and elements may have used any of our builds. Put on one zero, their energies agreed within 0.13 meV per atom in nine of ten, but about one magnetic run in fifty ended in another state."}, "notes": ["A learned potential took the relaxation's first steps, and DFT finished it. No distortion of lower symmetry was looked for, except any that an order of spins or orbitals brings, so the crystal may be unstable against one.", "The hull is built from a list of measured and predicted phases of these elements, in the same method. Most of those were relaxed by a learned potential and then loosely by DFT, which in a few left the potential's cell as it was.", "In our tests the cohesive energies of 22 transition metals missed by 0.4 eV per atom on average, and a compound carries its elements' errors in proportion.", "The states at the Fermi level are averaged over about 0.1 eV.", "A label such as La1 counts that element's sites, in the structure's order.", "The formation energy is relative to double hcp La, hcp Ru and diamond Si.", "Our list of phases has no other structure of this formula, so none was compared."], "caution": "Some of these results are doubtful; see the notes after them.", "values": {"formation_energy_eV_per_atom": -0.427, "energy_above_hull_meV_per_atom": 61, "cohesive_energy_eV_per_atom": 4.88, "band_gap_eV": 0.0, "states_at_fermi_level_per_eV_per_atom": 0.7, "unenhanced_sommerfeld_coefficient_mJ_per_K2_per_mol_of_atoms": 1.64, "density_g_per_cm3": 6.45, "volume_Å3_per_atom": 29.4, "magnetic_order": "ferromagnetic", "kind_of_order_is_decided_in_this_method": false, "net_moment_μB_per_formula_unit": 0.47, "dimensions_of_bonding": 3, "is_polar": false, "nearest_neighbours_Å": {"La–Ru": 2.75, "La–Si": 3.14}, "neighbours": {"La1": "2 Si at 3.14 and 3.23 Å, 2 Ru at 3.17 and 3.26 Å and 8 La at 3.54 to 3.96 Å", "La2": "2 Ru at 2.75 and 2.98 Å, 2 Si at 3.20 and 3.24 Å and 8 La at 3.59 to 3.96 Å", "Ru": "8 La at 2.75 to 3.26 Å and 2 Ru at 3.23 Å", "Si": "8 La at 3.14 to 3.24 Å"}, "lowest_mixture_of_other_formulas": [{"formula": "La5RuSi2", "space_group": "Pbam", "share_of_atoms": 0.571, "formation_energy_eV_per_atom": -0.595, "structure_is_by_analogy": true}, {"formula": "La4Ru", "space_group": "I4_1/amd", "share_of_atoms": 0.357, "formation_energy_eV_per_atom": -0.244, "structure_is_from": "Alexandria"}, {"formula": "LaRuSi", "space_group": "P4/nmm", "share_of_atoms": 0.071, "formation_energy_eV_per_atom": -0.846, "structure_is_from": "the Materials Project"}], "energy_above_that_mixture_meV_per_atom": 61}, "structure": {"cell": {"a": 9.104, "b": 14.096, "c": 6.451, "beta": 121.52}, "sites": [["La", "8f", 0.1215, 0.1857, 0.0826], ["La", "8f", 0.2179, 0.4372, 0.3166], ["Ru", "4e", 0, 0.0061, 0.25], ["Si", "4e", 0, 0.6254, 0.25]], "relaxed_in": "r²SCAN", "before_relaxation": {"source": "a calculated one from the Alexandria database", "space_group": "C2/c", "cell": {"a": 9.091, "b": 13.924, "c": 6.431, "beta": 121.24}, "sites": [["La", "8f", 0.1216, 0.1859, 0.0832], ["La", "8f", 0.2144, 0.4354, 0.3119], ["Ru", "4e", 0, 0.0045, 0.25], ["Si", "4e", 0, 0.6258, 0.25]]}}, "notes_on_the_results": {"notes": ["The relaxed crystal is itself among the listed phases, one from Alexandria.", "The magnetic order is undecided, since a rougher run with opposed spins, which are slight within the atomic spheres, ended near or below parallel spins and wasn't followed up. DFT often gives a metal weak moments that the real one lacks, so this one's may not be real."]}, "run_times": {"relaxation_and_ground_state": ["The learned potential PET-MAD, first guess at the structure, which DFT may not use (12 atoms): 12 s on 4 vCPUs (AMD EPYC).", "r²SCAN single point, 2 runs (12 atoms): 18 s (90 k-points, light settings) and 42 s (36 k-points, spin-polarised) on 4 vCPUs (AMD EPYC).", "r²SCAN single point, 11 runs: from 14 s (12 atoms, 90 k-points, spin-polarised, light settings) to 3.1 min (24 atoms, 64 k-points, spin-polarised, light settings) on 16 vCPUs (AMD EPYC), summing to 8.6 min.", "r²SCAN relaxation, 2 runs (12 atoms, 120 k-points): 25 s (7 steps) and 69 s (spin-polarised, 8 steps) on 16 vCPUs (AMD EPYC).", "r²SCAN single point with band energies (12 atoms, 288 k-points, bands at 186 k-points, spin-polarised): 87 s on 16 vCPUs (AMD EPYC).", "Together these used 3.2 vCPU-hours."]}}